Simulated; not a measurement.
{"series": "Loss of N2 from MCl(N2) as a neutral molecule, in the gas", "what_changes": "the central atom, M", "about": "These values are gathered from the members' own records, and the series may have further members that aren't given here. A pair of members is compared in the methods that have both. The methods disagree on it if two put it in opposite orders, each by more than any stated margin, and it's otherwise too close to tell if one is within that margin. Signs are counted likewise. A percentage is null where the mean size is within the margin. Agreement between methods doesn't show that they're right.", "quantities": [{"quantity": "the reaction's enthalpy at 298 K, in kJ/mol", "methods_and_checks": ["Single points, in Gaussian bases, on PBE0-D3(BJ) structures, with shared vibrational and spin–orbit terms. CCSD(T) is in a triple-zeta basis, with MP2's correction to quadruple zeta. A member may never have been made. The check that follows covers only the members that are marked as within it. On 25 measured binding enthalpies of neutral ligands (mostly CO on transition metals, and amines and ethers on group 13), ωB97M-V is off by a mean of 13 kJ/mol (12%), and misses the marks that were set beforehand."], "members": [{"member": "CuCl(N2)", "note": "It's within the check. ωB97M-V's reaction energy is 27 kJ/mol below CCSD(T)'s 122 (both electronic), so the main value is unsure.", "ωB97M-V": 89.5, "PBE0-D3(BJ)": 107.4, "r²SCAN-D4": 144.3, "ωB97M(2)": 124.7, "CCSD(T)": 116.8}, {"member": "AgCl(N2)", "ωB97M-V": 41.1, "PBE0-D3(BJ)": 51.9, "r²SCAN-D4": 67.4, "ωB97M(2)": 52.9, "CCSD(T)": 52.6}, {"member": "AuCl(N2)", "note": "It's within the check.", "ωB97M-V": 95.8, "PBE0-D3(BJ)": 117.6, "r²SCAN-D4": 137.6, "ωB97M(2)": 110.5, "CCSD(T)": 106.3}], "agreement": {"margin": 4.0, "all methods": {"on_each_member's_sign": {"agree": 3, "disagree": 0}, "on_each_pair's_order": {"agree": 2, "disagree": 1}}, "PBE0-D3(BJ) against ωB97M-V": {"on_each_member's_sign": {"agree": 3, "disagree": 0}, "on_each_pair's_order": {"agree": 3, "disagree": 0}, "mean_difference": 16.8, "mean_absolute_difference_as_percent_of_the_mean_size": 22.3, "mean_absolute_difference_in_changes_between_members_as_percent_of_their_mean_size": 20.1}, "r²SCAN-D4 against ωB97M-V": {"on_each_member's_sign": {"agree": 3, "disagree": 0}, "on_each_pair's_order": {"agree": 2, "disagree": 1}, "mean_difference": 41.0, "mean_absolute_difference_as_percent_of_the_mean_size": 54.3, "mean_absolute_difference_in_changes_between_members_as_percent_of_their_mean_size": 52.1}, "ωB97M(2) against ωB97M-V": {"on_each_member's_sign": {"agree": 3, "disagree": 0}, "on_each_pair's_order": {"agree": 2, "disagree": 1}, "mean_difference": 20.6, "mean_absolute_difference_as_percent_of_the_mean_size": 27.3, "mean_absolute_difference_in_changes_between_members_as_percent_of_their_mean_size": 42.8}, "CCSD(T) against ωB97M-V": {"on_each_member's_sign": {"agree": 3, "disagree": 0}, "on_each_pair's_order": {"agree": 2, "disagree": 1}, "mean_difference": 16.4, "mean_absolute_difference_as_percent_of_the_mean_size": 21.8, "mean_absolute_difference_in_changes_between_members_as_percent_of_their_mean_size": 30.7}}}, {"quantity": "the length of the bond that breaks, in Å", "methods_and_checks": ["Relaxed in PBE0-D3(BJ), in the DFT code. On 33 measured gas-phase bond lengths, PBE0-D3(BJ) is off by a mean of 0.009 Å (0.5%), and passes the marks that were set beforehand."], "members": [{"member": "CuCl(N2)", "PBE0-D3(BJ)": 1.804}, {"member": "AgCl(N2)", "PBE0-D3(BJ)": 2.097}, {"member": "AuCl(N2)", "PBE0-D3(BJ)": 1.949}]}]}